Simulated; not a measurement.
{"formula": "Bi2MgMnS4Br2", "space_group": "C2/m", "property": "orbital make-up of the electronic states", "method": {"name": "r²SCAN, with Löwdin's projections of the states", "program": "our DFT code", "known_error": "In our tests on 61 crystals, our DFT code and VASP agreed within 0.05 eV on a centre and 1 point on a share nine times in ten, but another choice of orbitals often changes a share by 10 to 60% of itself, and typically moves a centre by 0.1 eV, or by 0.3 for an early metal's d and 0.7 for a metal's p."}, "notes": ["Our DFT code projects the states on free atoms' orbitals, made orthogonal by Löwdin's method, and our own script averages over energy, so counts and shares are approximate.", "A shell's centre is the mean energy of the middle 80% of its filled states, over all its element's atoms, and its marks are the means around their 10% and 90% points. Its count includes its share of the bonds, so a formally empty shell has one too.", "The shares of the highest filled and the lowest empty state are means over any states that are degenerate with them. Those within 0.3 eV can differ, since a flatter band nearby can outweigh that state.", "The rest of the states lies in shells that aren't named, such as most elements' outer s, or in no orbital, as between the atoms. Most metals' empty p shells aren't projected on, so their neighbours' counts and shares take in part of that weight.", "These states are calculated without spin–orbit coupling, which would split Bi 6p and Br 4p.", "The remaining notes are on the crystal's structure and ground state.", "A non-collinear magnetic order, of which none was calculated, may be lower.", "Without spin–orbit coupling, the gap in r²SCAN of a compound of Pb, Bi or Po can be far wider than the real one, as it is in PbTe and Bi₂Te₃.", "With spin–orbit coupling a gap in r²SCAN is usually too narrow, so it needn't be nearer the real one than the gap without.", "r²SCAN can choose the wrong magnetic order, or give one to a crystal that really has none."], "structure": {"cell": {"a": 12.723, "b": 3.932, "c": 9.565, "beta": 91.51}, "sites": [["Bi", "4i", 0.2871, 0, 0.6958], ["Mg", "2a", 0, 0, 0], ["Mn", "2c", 0, 0, 0.5], ["S", "4i", 0.0715, 0, 0.2574], ["S", "4i", 0.3629, 0, 0.4463], ["Br", "4i", 0.3662, 0, 0.0624]], "relaxed_in": "r²SCAN", "starting_structure": "a calculated one from the Open Quantum Materials Database"}, "values": {"filled_shells": {"Bi 6s": {"electrons_per_atom": 1.9, "centre_eV": -10.52, "lower_mark_eV": -14.1, "upper_mark_eV": -4.5}, "Bi 6p": {"electrons_per_atom": 2.2, "centre_eV": null, "lower_mark_eV": null, "upper_mark_eV": -1.9}, "Mn 3d": {"electrons_per_atom": 5.3, "centre_eV": -2.74, "lower_mark_eV": -4.1, "upper_mark_eV": -0.9}, "S 3p": {"electrons_per_atom": 4.8, "centre_eV": -2.88, "lower_mark_eV": -5.1, "upper_mark_eV": -1.1}, "Br 4p": {"electrons_per_atom": 5.7, "centre_eV": -2.8, "lower_mark_eV": -4.5, "upper_mark_eV": -1.7}}, "shares_within_0.3_eV_of_the_valence_band_top_percent": {"S 3p": 58, "Mn 3d": 31, "Br 4p": 3, "Bi 6p": 2, "Bi 6s": 1, "the rest": 4}, "shares_within_0.3_eV_of_the_conduction_band_bottom_percent": {"Bi 6p": 61, "S 3p": 14, "Mn 3d": 6, "Br 4p": 2, "Bi 6s": 1, "the rest": 16}, "shares_of_the_highest_filled_state_percent": {"S 3p": 63, "Mn 3d": 30, "Br 4p": 3, "Bi 6s": 1, "Bi 6p": 1, "the rest": 3}, "shares_of_the_lowest_empty_state_percent": {"Bi 6p": 67, "S 3p": 8, "Mn 3d": 3, "Br 4p": 2, "Bi 6s": 1, "the rest": 19}}, "ground_state": {"method": "r²SCAN", "program": "our DFT code", "energy_above_hull_meV_per_atom": 0, "magnetic_order": "antiferromagnetic"}, "notes_on_the_results": {"notes": ["Part of Bi 6p lies far down, among the s bands, which pull its lower mark down to −12.4 eV, and can pull its centre too, which comes out at −4.55 eV, so neither is given as a value.", "Energies are from the valence-band top, and states are counted down to −12 eV, or −17 for Bi 6s, Bi 6p, S 3p and Br 4p. A shell may have gaps between its marks, so its centre is a mean and needn't be a level. Weight in a distant band can pull a mark far out, and the centre too."]}, "run_times": {"this_property": ["Our DFT code, r²SCAN single point with density of states (20 atoms, 48 k-points, 432-point k-mesh for the density of states, spin-polarised): 2.2 min on 16 vCPUs (Intel Xeon)."]}}